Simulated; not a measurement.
{"material": "amorphous Ge₀.₈B₀.₂O₁.₉ on 4H-SiC", "family": "amorphous insulators on GaN and silicon carbide", "design": {"channel": "4H-SiC", "host": "Ge", "guest": "B", "share": 0.2, "nitrogen": 0}, "what": "one cell of amorphous Ge₀.₈B₀.₂O₁.₉", "formula": "B8Ge32O76", "method": "Quenched from the melt with the learned potential PET-MAD, which also gave the vibrations, and relaxed with its cell in r²SCAN (our DFT code). The gap with vibrations is from one snapshot, so its difference from the gap at rest is noisy. A gap is at Γ. It passes over one filled level for every 20 anions, and up to as many empty ones that are spread over fewer than ten atoms. The optical permittivity is from r²SCAN in VASP.", "check_against_measurements": {"summary": "Barriers for holes were compared with 18 photoemission values from three groups, mostly of simple oxides on GaN. A change of insulator within one group's values was 0.63 eV off, against 1.03 eV for predicting no change, but among the metal oxides alone it was hardly better than predicting no change. Barriers for electrons failed the same check (1.6 eV off, no better than no change), and oxynitrides, the interface's own dipole and the other properties are unchecked.", "properties": {"barrier for holes": {"bar": "missed, with an error in a change of 0.63 eV, where 0.5 was allowed and predicting no change gives 1.03", "least_change_taken_as_resolved": "0.65 eV"}}, "failed": {"barrier for electrons": "an error in a change of 1.63 eV, against a bar of 0.50 and 1.60 for predicting no change"}}, "known_limit": "Against 12 measured cases on GaN and SiC, ten of this method's conduction edges were within about 0.8 eV, as often high as low. MgO's was about 3 eV too low, and that of an oxide of Al and Ti 1.5 eV too high. So a change in the barrier for electrons between insulators was no better than predicting none.", "caveats": ["By our own rule, a cell is partly crystallised if its cations' strongest Bragg peak is over half a perfect crystal's. Glassy ones have 0.15 to 0.4 of it, and some lie between.", "The hybrid's gaps of these glasses can miss those of real films by about 2 eV either way. Silica's is 9.9 eV against a measured 8.9 (Afanas'ev and Stesmans, 2000), and MgO's barriers on GaN are 2.3 eV for holes and 0.1 for electrons, against a measured 1.2 and 2.8 (Supardan and colleagues, 2019)."], "quench_ps": 14.4, "partly_crystallised": false, "density_g_cm3": 3.317, "optical_permittivity_zz": 2.448, "gap_ev": {"r2scan": 3.933, "hse06": 5.102, "dielectric_dependent_pbe0": 7.568, "dielectric_dependent_pbe0_with_vibrations": 7.211}, "cations": {"B": {"anions_around": 3.0, "median_bond_angstrom": 1.374}, "Ge": {"anions_around": 4.031, "median_bond_angstrom": 1.747}}, "largest_force_left_ev_angstrom": 0.037, "structure_from_learned_potential": {"lattice_angstrom": [[12.21, 0.0, 0.0], [0.0, 12.21, 0.0], [0.0, 0.0, 12.21]], "sites_fractional": [["O", 0.0885, 0.5978, 0.976], ["Ge", 0.8259, 0.2974, 0.2089], ["O", 0.0496, 0.7354, 0.6065], ["Ge", 0.5592, 0.5324, 0.0633], ["Ge", 0.2997, 0.7947, 0.1837], ["O", 0.8284, 0.1551, 0.179], ["O", 0.95, 0.5754, 0.6553], ["Ge", 0.6188, 0.3835, 0.2784], ["B", 0.2029, 0.9919, 0.731], ["O", 0.3406, 0.2728, 0.1485], ["O", 0.3289, 0.3166, 0.8012], ["O", 0.7452, 0.9493, 0.1765], ["O", 0.5354, 0.8156, 0.4824], ["O", 0.1823, 0.8686, 0.2288], ["Ge", 0.541, 0.1033, 0.8816], ["O", 0.7317, 0.3273, 0.1028], ["O", 0.5807, 0.9072, 0.0941], ["Ge", 0.4273, 0.2034, 0.2389], ["O", 0.1779, 0.2847, 0.4487], ["O", 0.779, 0.0633, 0.7403], ["O", 0.35, 0.4196, 0.4945], ["Ge", 0.5353, 0.9551, 0.5187], ["O", 0.4028, 0.7934, 0.2819], ["Ge", 0.3445, 0.4151, 0.1382], ["O", 0.0803, 0.1701, 0.2706], ["O", 0.8617, 0.0051, 0.9644], ["Ge", 0.1178, 0.5302, 0.853], ["B", 0.3308, 0.4282, 0.8158], ["O", 0.6006, 0.2293, 0.9249], ["Ge", 0.4913, 0.7322, 0.3778], ["O", 0.1156, 0.6293, 0.7499], ["B", 0.7461, 0.7548, 0.8598], ["Ge", 0.4273, 0.4883, 0.3965], ["O", 0.4164, 0.4921, 0.7817], ["O", 0.9965, 0.8736, 0.4279], ["Ge", 0.7681, 0.9788, 0.8508], ["O", 0.2127, 0.444, 0.0965], ["O", 0.2517, 0.6677, 0.1379], ["O", 0.5947, 0.9692, 0.6512], ["O", 0.0761, 0.6644, 0.3852], ["Ge", 0.7426, 0.7124, 0.2861], ["O", 0.3898, 0.2144, 0.3747], ["Ge", 0.7194, 0.0398, 0.6018], ["O", 0.9879, 0.1642, 0.4959], ["Ge", 0.1034, 0.1679, 0.4146], ["O", 0.4399, 0.4566, 0.0398], ["Ge", 0.3674, 0.0162, 0.0735], ["Ge", 0.1503, 0.5715, 0.1022], ["O", 0.773, 0.8231, 0.3698], ["O", 0.9219, 0.3573, 0.6098], ["O", 0.7374, 0.7287, 0.1433], ["O", 0.557, 0.2636, 0.2261], ["Ge", 0.7031, 0.2115, 0.0224], ["Ge", 0.8513, 0.0246, 0.2319], ["O", 0.6434, 0.0929, 0.0849], ["O", 0.7547, 0.3516, 0.3184], ["O", 0.9654, 0.1794, 0.735], ["O", 0.3523, 0.8729, 0.0746], ["O", 0.3484, 0.2119, 0.5972], ["Ge", 0.8588, 0.9096, 0.4436], ["O", 0.6093, 0.6739, 0.3202], ["O", 0.8293, 0.2177, 0.9477], ["O", 0.2478, 0.4785, 0.8691], ["O", 0.085, 0.8863, 0.0118], ["O", 0.6593, 0.7632, 0.9296], ["O", 0.7765, 0.6558, 0.8177], ["O", 0.1186, 0.0637, 0.7067], ["O", 0.9665, 0.318, 0.2101], ["O", 0.4256, 0.0666, 0.9556], ["Ge", 0.9222, 0.4489, 0.7191], ["Ge", 0.9859, 0.6511, 0.2744], ["Ge", 0.4239, 0.2567, 0.7101], ["O", 0.5227, 0.3582, 0.684], ["O", 0.6166, 0.4941, 0.1884], ["O", 0.3719, 0.4756, 0.2648], ["O", 0.597, 0.5314, 0.7321], ["O", 0.402, 0.9927, 0.476], ["O", 0.8562, 0.0337, 0.3709], ["B", 0.0373, 0.6443, 0.6706], ["Ge", 0.1538, 0.996, 0.9532], ["Ge", 0.3175, 0.2818, 0.4769], ["Ge", 0.6236, 0.7716, 0.0668], ["O", 0.4207, 0.6231, 0.4374], ["O", 0.2683, 0.956, 0.6512], ["O", 0.8039, 0.8432, 0.8248], ["O", 0.4196, 0.0666, 0.1973], ["O", 0.9778, 0.7632, 0.184], ["O", 0.5213, 0.6713, 0.078], ["O", 0.8505, 0.6183, 0.3089], ["O", 0.6307, 0.9927, 0.8907], ["O", 0.0267, 0.179, 0.082], ["O", 0.0259, 0.4255, 0.8175], ["O", 0.0459, 0.5485, 0.197], ["Ge", 0.0877, 0.7752, 0.4758], ["B", 0.0436, 0.1133, 0.7708], ["B", 0.0252, 0.2216, 0.1886], ["Ge", 0.2672, 0.9605, 0.5072], ["O", 0.9776, 0.9883, 0.1777], ["O", 0.6415, 0.0368, 0.4661], ["O", 0.4848, 0.1371, 0.7547], ["O", 0.7759, 0.1748, 0.5717], ["O", 0.2209, 0.8285, 0.4718], ["O", 0.6528, 0.5065, 0.959], ["O", 0.2299, 0.0624, 0.0516], ["Ge", 0.9075, 0.2153, 0.6033], ["B", 0.6581, 0.9867, 0.1176], ["O", 0.1844, 0.0531, 0.4375], ["O", 0.222, 0.9566, 0.8358], ["B", 0.5116, 0.4593, 0.7321], ["Ge", 0.0595, 0.8752, 0.1544], ["Ge", 0.9329, 0.129, 0.9852], ["Ge", 0.7027, 0.5339, 0.8275], ["O", 0.5569, 0.4271, 0.3991], ["O", 0.7982, 0.4351, 0.7887], ["O", 0.0496, 0.0943, 0.8886], ["O", 0.8212, 0.9349, 0.5756]]}, "structure_after_r2scan": {"lattice_angstrom": [[11.897, -0.262, -0.46], [-0.262, 12.481, -0.032], [-0.46, -0.032, 12.251]], "sites_fractional": [["O", 0.108, 0.5967, 0.9679], ["Ge", 0.8461, 0.3023, 0.209], ["O", 0.0719, 0.7137, 0.6032], ["Ge", 0.5639, 0.5349, 0.0584], ["Ge", 0.2973, 0.8022, 0.1919], ["O", 0.8343, 0.161, 0.1982], ["O", 0.9279, 0.5863, 0.6484], ["Ge", 0.6446, 0.3993, 0.2736], ["B", 0.198, 0.9916, 0.7353], ["O", 0.3408, 0.2773, 0.1616], ["O", 0.2951, 0.2731, 0.8006], ["O", 0.7374, 0.9618, 0.1982], ["O", 0.5413, 0.8171, 0.4937], ["O", 0.1844, 0.8773, 0.2322], ["Ge", 0.537, 0.0958, 0.8807], ["O", 0.748, 0.3261, 0.0973], ["O", 0.5814, 0.9086, 0.0827], ["Ge", 0.4459, 0.2111, 0.2395], ["O", 0.2105, 0.2799, 0.4084], ["O", 0.8074, 0.0593, 0.7447], ["O", 0.3898, 0.4123, 0.4898], ["Ge", 0.5452, 0.9557, 0.5202], ["O", 0.4055, 0.801, 0.2942], ["Ge", 0.3505, 0.4161, 0.1424], ["O", 0.0714, 0.1555, 0.2755], ["O", 0.86, 0.0006, 0.9679], ["Ge", 0.0924, 0.5124, 0.8538], ["B", 0.2727, 0.3798, 0.8132], ["O", 0.5967, 0.2239, 0.9228], ["Ge", 0.4993, 0.7344, 0.3845], ["O", 0.1158, 0.5918, 0.7403], ["B", 0.7236, 0.7572, 0.8484], ["Ge", 0.4585, 0.4918, 0.3971], ["O", 0.343, 0.4617, 0.7803], ["O", 0.0009, 0.8546, 0.4312], ["Ge", 0.767, 0.9756, 0.8457], ["O", 0.2137, 0.4489, 0.1057], ["O", 0.2483, 0.6739, 0.151], ["O", 0.6134, 0.9782, 0.6522], ["O", 0.0918, 0.6641, 0.3754], ["Ge", 0.7441, 0.72, 0.2853], ["O", 0.4331, 0.2129, 0.3796], ["Ge", 0.7433, 0.0384, 0.6023], ["O", 0.0143, 0.2138, 0.5006], ["Ge", 0.1135, 0.1719, 0.4161], ["O", 0.4409, 0.4517, 0.0407], ["Ge", 0.3747, 0.0156, 0.0757], ["Ge", 0.1507, 0.572, 0.1041], ["O", 0.7698, 0.8272, 0.3755], ["O", 0.9087, 0.3711, 0.6147], ["O", 0.7385, 0.7442, 0.1443], ["O", 0.5734, 0.281, 0.2196], ["Ge", 0.7091, 0.2104, 0.0204], ["Ge", 0.8596, 0.0328, 0.2458], ["O", 0.6491, 0.091, 0.0764], ["O", 0.7857, 0.3682, 0.3126], ["O", 0.9896, 0.2028, 0.7365], ["O", 0.3513, 0.876, 0.0841], ["O", 0.345, 0.2105, 0.5879], ["Ge", 0.871, 0.9069, 0.4503], ["O", 0.6074, 0.6795, 0.3151], ["O", 0.8316, 0.2108, 0.9453], ["O", 0.1766, 0.4013, 0.8604], ["O", 0.0747, 0.8907, 0.013], ["O", 0.6468, 0.7642, 0.9248], ["O", 0.7351, 0.6626, 0.795], ["O", 0.1204, 0.0689, 0.7101], ["O", 0.9909, 0.3158, 0.2016], ["O", 0.4243, 0.0518, 0.9525], ["Ge", 0.8791, 0.4672, 0.7106], ["Ge", 0.9889, 0.6533, 0.2654], ["Ge", 0.4051, 0.2423, 0.7186], ["O", 0.4937, 0.3581, 0.7215], ["O", 0.643, 0.5038, 0.1794], ["O", 0.3989, 0.4832, 0.2625], ["O", 0.5214, 0.5437, 0.7593], ["O", 0.4068, 0.9971, 0.4884], ["O", 0.8878, 0.0316, 0.3846], ["B", 0.0366, 0.6282, 0.6633], ["Ge", 0.1502, 0.9926, 0.9526], ["Ge", 0.3478, 0.2788, 0.4654], ["Ge", 0.6192, 0.7753, 0.0603], ["O", 0.4391, 0.6202, 0.4426], ["O", 0.266, 0.9593, 0.6609], ["O", 0.7893, 0.8418, 0.8184], ["O", 0.4395, 0.0776, 0.194], ["O", 0.9789, 0.7613, 0.1751], ["O", 0.5198, 0.6681, 0.071], ["O", 0.8529, 0.6289, 0.308], ["O", 0.6292, 0.9929, 0.8788], ["O", 0.0338, 0.1698, 0.0836], ["O", 0.9547, 0.4573, 0.8387], ["O", 0.0357, 0.5522, 0.1836], ["Ge", 0.0996, 0.764, 0.4769], ["B", 0.052, 0.1226, 0.7719], ["B", 0.0332, 0.2141, 0.1881], ["Ge", 0.2695, 0.9647, 0.5181], ["O", 0.9691, 0.9833, 0.1779], ["O", 0.6567, 0.0269, 0.464], ["O", 0.47, 0.1254, 0.7535], ["O", 0.7958, 0.1702, 0.5687], ["O", 0.2311, 0.8317, 0.4788], ["O", 0.6518, 0.512, 0.9533], ["O", 0.2356, 0.0623, 0.0508], ["Ge", 0.9242, 0.2337, 0.6046], ["B", 0.6594, 0.9898, 0.1187], ["O", 0.1751, 0.0521, 0.4536], ["O", 0.2081, 0.9464, 0.8375], ["B", 0.452, 0.4537, 0.7522], ["Ge", 0.0543, 0.8795, 0.1546], ["Ge", 0.9362, 0.1232, 0.98], ["Ge", 0.661, 0.5418, 0.814], ["O", 0.5946, 0.4441, 0.3951], ["O", 0.7379, 0.4542, 0.7396], ["O", 0.0495, 0.0933, 0.8866], ["O", 0.8435, 0.9366, 0.5814]]}, "run_times": ["r²SCAN and HSE06 on the channel's crystal in our DFT code (8 atoms): 8 s on 16 vCPUs (Intel Xeon).", "melt, quench and vibrations of the glass with PET-MAD, 6 runs (116 atoms): 2,607 to 2,742 s each on 4 vCPUs (AMD EPYC).", "r²SCAN relaxation of the glass in our DFT code, 6 runs (116 atoms): 144 to 982 s each on 16 vCPUs (AMD EPYC, Intel Xeon).", "levels of the glass in our DFT code, once with HSE06 and twice with dielectric-dependent PBE0, 6 runs (116 atoms): 396 to 903 s each on 16 vCPUs (AMD EPYC, Intel Xeon).", "melt and quench of the insulator on the channel with PET-MAD, 10 runs (296 atoms): 1,348 to 2,479 s each on 16 vCPUs (AMD EPYC).", "r²SCAN relaxation of the stack in our DFT code, 10 runs (392 atoms): 309 to 595 s each on 16 vCPUs (AMD EPYC, Intel Xeon)."]}